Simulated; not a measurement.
{"formula": "La2Cd2AsPO2", "space_group": "P4mm", "property": "spin–orbit splittings at the band edges", "method": {"name": "r²SCAN with spin–orbit coupling", "program": "dft", "known_error": "In our tests on 11 semiconductors with no atom heavier than tellurium, r²SCAN's split-off energies were typically 5% under the measured ones (in Carrier and Wei, arXiv:cond-mat/0403409), while its gaps are usually too narrow, and its spin splittings have had only one test against measurement (Sakano et al., arXiv:1205.3005)."}, "notes": ["The bands, and so the gap, were made self-consistent with spin–orbit coupling, with no atom moved.", "The remaining notes are on the crystal's structure and ground state.", "The gap in r²SCAN is typically 20 to 30% too narrow, by our tests."], "structure": {"cell": {"a": 4.204, "c": 9.221}, "sites": [["La", "1a", 0, 0, 0], ["La", "1b", 0.5, 0.5, 0.253], ["Cd", "2c", 0.5, 0, 0.6338], ["As", "1a", 0, 0, 0.4408], ["P", "1b", 0.5, 0.5, 0.8156], ["O", "2c", 0.5, 0, 0.1267]], "relaxed_in": "r²SCAN", "starting_structure": "a calculated one from the Open Quantum Materials Database"}, "values": {"r²SCAN_gap_without_the_coupling_eV": 1.65, "r²SCAN_gap_with_the_coupling_eV": 1.58, "valence_top_at": "Γ", "conduction_bottom_at": "Γ", "valence_spin_splitting_meV": 0, "valence_spin_splitting_coefficient_α_eV_Å": "under 0.05", "conduction_spin_splitting_meV": 0, "conduction_spin_splitting_coefficient_α_eV_Å": "under 0.05"}, "ground_state": {"method": "r²SCAN", "program": "dft", "energy_above_hull_meV_per_atom": 5, "magnetic_order": "none"}, "notes_on_the_results": {"notes": ["Without the coupling, neither edge is a threefold level that lies clear of the other bands, so no split-off energy is given.", "Spins at the valence edge: the band's two branches lie within 1 meV of each other. Near Γ they have no splitting that is linear in k, or one with a coefficient under 0.05 eV Å. The fit gives about 0.031, which is too small to be resolved here.", "Spins at the conduction edge: the band's two branches lie within 1 meV of each other. Near Γ they have no splitting that is linear in k, or one with a coefficient under 0.05 eV Å. The fit gives about 0.022, which is too small to be resolved here."]}, "run_times": {"this_property": ["r²SCAN+SOC single point with band energies (8 atoms, 64 k-points, with a search for the band edges over many further k-points): 28 s on 16 vCPUs (Intel Xeon)."]}}